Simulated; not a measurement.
{"formula": "Sr3Pt2Sn7", "space_group": "Cmmm", "property": "Bader charges", "method": {"name": "r²SCAN, with Bader's analysis of the density", "program": "our DFT code", "known_error": "In our tests on over 100 crystals, our DFT code's and VASP's mean charges of an element differed by 0.01 e in the median, and by about 0.3 e at most, in perchlorates, where our DFT code's match a calculation with all the electrons."}, "notes": ["Sites are numbered by element in the order of the structure's list, and are given only where an element's atoms differ by 0.05 e or more.", "A Bader charge is not an oxidation state: in a salt it's usually smaller, and in an alloy it also counts how the atoms share the space.", "Our own script averages the atoms' charges, and gives any maximum of the density on a bond between two like atoms of a non-metal or metalloid to those atoms.", "Electrons between the atoms, as in an electride, count as an atom's unless the density has a maximum there.", "The values leave out spin–orbit coupling."], "structure": {"cell": {"a": 4.723, "b": 28.755, "c": 4.771}, "sites": [["Sr", "2a", 0, 0, 0], ["Sr", "4j", 0, 0.3194, 0.5], ["Pt", "4i", 0, 0.1302, 0], ["Sn", "2c", 0.5, 0, 0.5], ["Sn", "4i", 0, 0.2211, 0], ["Sn", "4i", 0, 0.4148, 0], ["Sn", "4j", 0, 0.0852, 0.5]], "relaxed_in": "r²SCAN", "starting_structure": "a calculated one from the Alexandria database"}, "values": {"mean_charges_e": {"Sr": 1.38, "Pt": -1.4, "Sn": -0.19}, "charges_of_unlike_sites_e": {"Sr1": 1.3, "Sr2": 1.42, "Sn1": -0.37, "Sn2": -0.5, "Sn3": 0.02, "Sn4": 0.0}, "mean_basin_volumes_Å3": {"Sr": 19.9, "Pt": 28.6, "Sn": 29.6}}, "ground_state": {"method": "r²SCAN", "program": "our DFT code", "energy_above_hull_meV_per_atom": 43, "magnetic_order": "none"}, "run_times": {"this_property": ["Our DFT code, r²SCAN single point with Bader charges (12 atoms, 432 k-points): 15 s on 16 vCPUs (AMD EPYC)."]}}